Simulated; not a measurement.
{"formula": "Ni(ClO4)2", "space_group": "R-3", "property": "orbital make-up of the electronic states", "method": {"name": "r²SCAN+rVV10, with Löwdin's projections of the states", "program": "our DFT code", "known_error": "In our tests on 61 crystals, our DFT code and VASP agreed within 0.05 eV on a centre and 1 point on a share nine times in ten, but another choice of orbitals often changes a share by 10 to 60% of itself, and typically moves a centre by 0.1 eV, or by 0.3 for an early metal's d and 0.7 for a metal's p."}, "notes": ["Our DFT code projects the states on free atoms' orbitals, made orthogonal by Löwdin's method, and our own script averages over energy, so counts and shares are approximate.", "A shell's centre is the mean energy of the middle 80% of its filled states, over all its element's atoms, and its marks are the means around their 10% and 90% points. Its count includes its share of the bonds, so a formally empty shell has one too.", "What a shell has below the lowest energy that is counted, as in the 2s bands of N, O and F, is left out, so its count can be short.", "Energies are from the valence-band top, and states are counted down to −12 eV. A shell may have gaps between its marks, so its centre is a mean and needn't be a level. Weight in a distant band can pull a mark far out, and the centre too.", "The shares of the highest filled and the lowest empty state are means over any states that are degenerate with them. Those within 0.3 eV can differ, since a flatter band nearby can outweigh that state.", "The rest of the states lies in shells that aren't named, such as most elements' outer s, or in no orbital, as between the atoms. Most metals' empty p shells aren't projected on, so their neighbours' counts and shares take in part of that weight.", "The remaining notes are on the crystal's structure and ground state.", "Without a U, the gap in r²SCAN+rVV10 of a compound with moments on an open d shell can be several times too narrow.", "r²SCAN+rVV10 can choose the wrong magnetic order, or give one to a crystal that really has none."], "caution": "The crystal's structure or ground state is in some doubt; see the notes after the results.", "structure": {"cell": {"a": 4.725, "c": 20.99}, "sites": [["Ni", "3a", 0, 0, 0], ["Cl", "6c", 0, 0, 0.2512], ["O", "6c", 0, 0, 0.1842], ["O", "18f", 0.0132, 0.2968, 0.7243]], "relaxed_in": "r²SCAN+rVV10", "starting_structure": "a calculated one from the Materials Project"}, "values": {"filled_shells": {"Ni 3d": {"electrons_per_atom": 8.2, "centre_eV": -1.4, "lower_mark_eV": -4.2, "upper_mark_eV": -0.2}, "Cl 3p": {"electrons_per_atom": 1.4, "centre_eV": -8.03, "lower_mark_eV": -8.9, "upper_mark_eV": -4.8}, "O 2p": {"electrons_per_atom": 4.7, "centre_eV": -3.54, "lower_mark_eV": -8.5, "upper_mark_eV": -0.8}}, "shares_within_0.3_eV_of_the_valence_band_top_percent": {"Ni 3d": 56, "O 2p": 42, "the rest": 1}, "shares_within_0.3_eV_of_the_conduction_band_bottom_percent": {"Ni 3d": 82, "O 2p": 11, "Cl 3p": 2, "the rest": 5}, "shares_of_the_highest_filled_state_percent": {"Ni 3d": 64, "O 2p": 35, "the rest": 1}, "shares_of_the_lowest_empty_state_percent": {"Ni 3d": 83, "O 2p": 9, "Cl 3p": 3, "the rest": 5}, "other_spins_edge_below_the_valence_band_top_eV": 0.12, "other_spins_edge_above_the_conduction_band_bottom_eV": 2.62, "top_and_bottom_have_opposite_spins": false}, "ground_state": {"method": "r²SCAN+rVV10", "program": "our DFT code", "energy_above_hull_meV_per_atom": 164, "magnetic_order": "ferromagnetic", "kind_of_order_is_decided_in_this_method": false}, "notes_on_the_results": {"notes": ["The remaining notes are on the crystal's structure and ground state.", "The magnetic order is undecided, since the lowest states are too close to rank with confidence."]}, "run_times": {"this_property": ["Our DFT code, r²SCAN+rVV10 single point with density of states (11 atoms, 6×6×6 k-mesh, 14×14×14 k-mesh for the density of states, spin-polarised): 47 s on 16 vCPUs (AMD EPYC)."]}}